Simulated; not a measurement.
{"subject": "Diffusion of one Ru adatom on two layers of pseudomorphic Ni on Cu(100)", "series": ["Adatoms on two layers of pseudomorphic Ni on Cu(100), in which the adatom changes", "Ru adatoms on Cu(100), with a pseudomorphic cap beneath them, in which the cap changes"], "substrate": "The cell has Cu₆₄Ni₃₂ and one adatom, in 10.08 × 10.08 Å at 90°, and is 24.4 Å high. It was cut from the fcc crystal (a = 3.564 Å in PBEsol), with close-packed rows along x, and its lowest 32 atoms are held. The added element's arrangement is a chosen model, begun on the sites that continue the metal's own stacking, and wasn't compared with others, such as mixed, clustered or misfitted ones. In PBEsol the slab's moments of over 0.3 μB are all parallel. The clean slab was relaxed in each semilocal method, also from one random shake, which found nothing lower by over 0.02 eV. No other reconstruction was tried, whatever the real face does.", "method": {"PBEsol": "Plane-wave PAW in the DFT code, with a cutoff of 420 eV (the middle of a smooth one), 3 × 3 k-points centred on Γ, Gaussian smearing of 0.15 eV extrapolated to zero, and a dipole correction. Spin is collinear, with a free moment. Each site and saddle is converged to 0.03 eV/Å on DFT's own forces, and each saddle's DFT curvature along its path is negative or nearly zero, unless a doubt says otherwise. Forces had an SCF tolerance of 1e-6 eV an atom, which is looser than the default. Each energy had the default, and the program's search for lower electronic states. In a magnetic slab that search keeps the order of the slab's moments.", "r²SCAN+rVV10": "Converged in the same way at its own lattice constant (-0.1%), with a cutoff of 510 eV. Its points began at PBEsol's, and it had no search of its own for other sites or paths.", "RPBE": "Converged in the same way at its own lattice constant (+3.1%), with a cutoff of 420 eV. Its points began at PBEsol's, and it had no search of its own for other sites or paths.", "search": "The learned potential PET-OMat-S v1.0.0, corrected to this case's 15 PBEsol points, proposed the structures. From 5 unlike places it found 1 site and traced 1 path between sites, and 2 exchanges with one surface atom, of which DFT followed the lowest if it came within about 0.6 eV of the hops. Every energy here is DFT's, but which sites a saddle joins, and the stability of each point in other directions, rest on that corrected potential.", "left_out": "The energies have no zero-point or thermal part, and no spin–orbit coupling. The cell is neutral, and the surface has no defects but those named."}, "known_errors": ["No measurement on a strained, capped, alloyed or partly covered metal was compared. Against 87 measured barriers on flat faces, mostly of metals, r²SCAN+rVV10's median error is 26% (0.08 eV), more often too high than too low, which misses our mark of 20%. Between cases that share an adatom or a substrate and differ by over 0.1 eV, it has the right order in 169 of 186 pairs, with a mean error of 47% of the mean difference. The measurements have errors too, and those of different laboratories sometimes differ severalfold. On the 67 that all three have, the median errors are 25% in r²SCAN+rVV10, 26% in PBEsol and 19% in RPBE.", "Against 26 measured adsorption energies of metal atoms, nearly all on metals, r²SCAN+rVV10's median error is 26% (0.53 eV; always guessing the measured median gives 15%), and it binds too strongly in 21. That misses our mark of 10%.", "A harder search from other starts, begun on another potential, was made for 24 random cases of this sort. It changed none of 31 barriers by over 0.03 eV, and 2 more had a value in only one of the searches. Rearranged structures are only met by chance, and it met one over 0.1 eV below the usual search's lowest in 1 of those cases. In one its lowest site was 1.6 eV (20%) higher.", "In 15 random cases on flat metals, two more layers with a finer k-mesh and more vacuum changed barriers by a mean of 0.01 eV (2% of their mean size) and at most 0.03 eV, and adsorption energies by a mean of 0.04 eV (1% or less of their mean size) and at most 0.14 eV. In 1 case the larger cell gave no barrier. In one more the two cells' lowest sites were unlike structures, 2.8 eV apart.", "In 11 random cases on flat metals, a wider cell changed barriers by a mean of 0.01 eV (3% of their mean size) and at most 0.07 eV, and adsorption energies by a mean of 0.04 eV (1% of their mean size) and at most 0.11 eV. In one more the two cells' lowest sites were unlike structures, 1.1 eV apart."], "meanings": "An adsorption energy is from the clean slab and the free atom, and is negative where the atom binds. A barrier for hopping is the highest saddle on the lowest route that was found from the adatom's lowest site to a copy of it, less that site's energy. A structure counts as rearranged, and not as a site, if an atom of the slab has left its place, or if the adatom lies over 2 Å below where it would touch the slab from above (by covalent radii). In an exchange the adatom takes a surface atom's place, and that atom becomes the adatom. Its barrier also counts from the lowest site.", "energies_eV": {"barrier for hopping, in the easiest direction": {"PBEsol": 0.949, "r²SCAN+rVV10": 0.826, "RPBE": 0.817}, "barrier for exchange with a surface atom": {"PBEsol": 0.679, "r²SCAN+rVV10": 0.872, "RPBE": 0.637}, "adsorption energy": {"PBEsol": -5.989, "r²SCAN+rVV10": -5.364, "RPBE": -4.577}}, "agreement_between_methods": ["The barrier for hopping spans 0.132 eV among these 3 methods, or 15% of their mean size.", "The adsorption energy spans 1.412 eV among these 3 methods, or 27% of their mean size.", "Of the easiest hop and exchange, the easiest hop is lower in r²SCAN+rVV10, while exchange is lower in PBEsol and RPBE.", "They agree on the sign of each energy that more than one of them gives."], "rates_per_second": {"about": "At 25, 100, 250 and 400 °C, for crossing one copy of that saddle from the site that its barrier counts from, by transition-state theory with no tunnelling or recrossing. Every method takes PBEsol's prefactors, which treat the adatom alone, on a held slab, as a quantum harmonic oscillator. The prefactors haven't been checked against measurements, and an error of 0.1 eV in a barrier changes a rate 49-fold at 25 °C and 5.6-fold at 400 °C.", "hopping, in the easiest direction": {"prefactor": "3.0e12, 3.0e12, 3.0e12, 3.0e12 (from vibrations of 4.0, 4.0 and 5.3 THz at the site, and 4.9 and 5.8 THz across the saddle)", "PBEsol": "2.7e-4, 4.5e-1, 2.1e3, 2.3e5", "r²SCAN+rVV10": "3.2e-2, 2.1e1, 3.3e4, 1.9e6", "RPBE": "4.6e-2, 2.7e1, 4.0e4, 2.3e6", "fastest_over_slowest": "1.7e2, 61, 19, 9.7"}, "exchange with a surface atom": {"prefactor": "3.0e12, 3.0e12, 3.0e12, 3.0e12 (assumed to be that for hopping in the easiest direction, so these rates may be tenfold off or more)", "PBEsol": "9.9e0, 2.0e3, 8.5e5, 2.5e7", "r²SCAN+rVV10": "5.4e-3, 5.0e0, 1.2e4, 8.8e5", "RPBE": "5.1e1, 7.4e3, 2.2e6, 5.1e7", "fastest_over_slowest": "9.4e3, 1.5e3, 1.8e2, 57"}}, "routes_in_PBEsol": {"barrier for hopping, in the easiest direction": "Routes of this height span the whole plane. On the corrected potential one of them has 1 move, of 2.5 Å, and advances by (0.0, 2.5) Å.", "barrier for exchange with a surface atom": "On the corrected potential the Ni atom that is pushed out ends 3.6 Å from where the adatom was."}, "sites_and_saddles_in_PBEsol": {"lowest site": {"place": "a fourfold hollow", "nearest_neighbours_A": "4 Ni at 2.34", "height_over_the_clean_slab's_outermost_atom_A": 1.48, "most_displaced_atom_of_the_slab": "Ni, by 0.11 Å", "adatom's_Bader_charge_e": -0.02, "adatom's_Hirshfeld_moment_muB_along_the_top_layer's": 1.95, "change_in_the_work_function_eV": -0.33, "atoms_around_the_adatom_A": "Ru 0.00 0.00 0.00; Ni -1.32 1.32 -1.41; Ni 1.32 1.32 -1.41; Ni -1.32 -1.32 -1.41; Ni 1.32 -1.32 -1.41; Ni 0.00 0.00 -2.99; Ni 0.00 2.52 -3.06; Ni -2.52 0.00 -3.06; Ni 2.52 0.00 -3.06; Ni 0.00 -2.53 -3.06"}, "saddle of the hop": {"energy_over_the_lowest_site_eV": 0.949, "place": "a bridge", "nearest_neighbours_A": "2 Ni at 2.20", "height_over_the_clean_slab's_outermost_atom_A": 1.57, "most_displaced_atom_of_the_slab": "Ni, by 0.23 Å", "adatom's_Bader_charge_e": 0.07, "adatom's_Hirshfeld_moment_muB_along_the_top_layer's": 2.27, "change_in_the_work_function_eV": -0.37, "adatom's_rough_share_of_the_motion_along_the_path": 0.93, "atoms_around_the_adatom_A": "Ru 0.00 0.00 0.00; Ni 1.48 0.00 -1.63; Ni -1.48 0.00 -1.63; Ni -1.26 2.45 -1.50; Ni -1.26 -2.45 -1.50; Ni 1.26 -2.45 -1.50; Ni 1.26 2.45 -1.50; Ni 0.00 -1.25 -3.13; Ni 0.00 1.25 -3.13; Ni -3.83 0.00 -1.62; Ni 3.83 0.00 -1.62"}, "saddle of the exchange": {"energy_over_the_lowest_site_eV": 0.679, "nearest_neighbours_A": "1 Ni at 2.21, 2 Ni at 2.26, 1 Ni at 2.45, 1 Ni at 2.61", "height_over_the_clean_slab's_outermost_atom_A": 0.81, "most_displaced_atom_of_the_slab": "Ni, by 1.28 Å, with its neighbours 2 Ni at 2.21, 1 Ru at 2.21, 1 Ni at 2.32 Å", "adatom's_Bader_charge_e": -0.01, "adatom's_Hirshfeld_moment_muB_along_the_top_layer's": 1.47, "change_in_the_work_function_eV": -0.01, "adatom's_rough_share_of_the_motion_along_the_path": 0.45, "atoms_around_the_adatom_A": "Ru 0.00 0.00 0.00; Ni -1.56 -1.56 -0.18; Ni 1.96 -0.82 -0.78; Ni -0.82 1.96 -0.78; Ni 0.50 0.50 -2.35; Ni 1.76 1.76 -0.76; Ni 0.40 -1.96 -2.22; Ni -1.96 0.40 -2.22; Ni -0.74 -3.52 -0.77; Ni -3.52 -0.74 -0.77; Ni -2.07 -2.07 -2.39; Ni 1.76 -3.31 -0.82; Ni -3.31 1.76 -0.82; Ni 3.02 0.52 -2.43; Ni 0.52 3.02 -2.43"}, "end of the exchange": {"nearest_neighbours_A": "1 Ni at 2.35, 3 Ni at 2.46, 1 Ni at 2.48, 2 Ni at 2.50, 2 Ni at 2.59", "height_over_the_clean_slab's_outermost_atom_A": 0.1, "most_displaced_atom_of_the_slab": "Ni, by 2.39 Å, with its neighbours 1 Ni at 2.32, 1 Ru at 2.35, 2 Ni at 2.36 Å", "place": "in the place of the atom that it pushed out", "adatom's_Bader_charge_e": -0.04, "adatom's_Hirshfeld_moment_muB_along_the_top_layer's": 1.15, "change_in_the_work_function_eV": -0.2, "atoms_around_the_adatom_A": "Ru 0.00 0.00 0.00; Ni -1.32 -1.32 1.43; Ni -1.29 1.25 -1.69; Ni 1.25 -1.29 -1.69; Ni -1.28 -1.28 -1.66; Ni 1.26 1.26 -1.72; Ni 2.50 -0.01 -0.10; Ni -0.01 2.50 -0.10; Ni -2.59 0.00 -0.06; Ni 0.00 -2.59 -0.06; Cu -0.02 -0.02 -3.43; Ni 2.50 2.50 -0.10; Ni -2.54 2.50 -0.10; Ni 2.50 -2.54 -0.10; Ni -2.56 -2.56 -0.08"}}, "clean_surface": {"work_function_eV": {"PBEsol": 5.04, "r²SCAN+rVV10": 5.03, "RPBE": 4.69}, "top_layer's_d_band_centre_from_the_Fermi_level_eV": {"PBEsol": {"Ni": -1.41}}, "largest_Hirshfeld_moment_of_an_atom_muB": {"PBEsol": 0.72, "r²SCAN+rVV10": 0.82, "RPBE": 0.75}}, "free_atom": {"moment_muB": {"PBEsol": 4.0, "r²SCAN+rVV10": 4.0, "RPBE": 4.0}}, "run_times": ["r²SCAN+rVV10 relaxation of a bulk metal in the DFT code (1 atoms): 8 s on 8 vCPUs (AMD EPYC).", "r²SCAN+rVV10 relaxation of a clean slab (96 atoms): 787 s on 16 vCPUs (AMD EPYC).", "PBEsol relaxation of a bulk metal in the DFT code (1 atoms): 7 s on 8 vCPUs (AMD EPYC).", "PBEsol relaxation of a clean slab, 2 runs (96 atoms): 50 to 308 s each on 16 vCPUs (AMD EPYC).", "search for sites and paths on the learned potential PET-OMat-S v1.0.0 (97 atoms): 132 s on 8 vCPUs (AMD EPYC).", "PBEsol single points that steer the search in the DFT code, 3 runs (97 atoms): 507 to 1,693 s each on 16 vCPUs (AMD EPYC 9755, Intel Xeon, Intel Xeon 6975P-C).", "search for sites and paths on the learned potential PET-OMat-S v1.0.0, corrected to the DFT points so far, 2 runs (97 atoms): 160 to 202 s each on 8 vCPUs (Intel Xeon).", "PBEsol points that settle a minimum, and its search for lower states, in the DFT code, 2 runs (97 atoms): 1,300 to 1,435 s each on 16 vCPUs (Intel Xeon).", "PBEsol points that settle a saddle, and its search for lower states, in the DFT code, 2 runs (97 atoms): 522 to 806 s each on 16 vCPUs (AMD EPYC).", "PBEsol single point of a clean slab, with the search for lower states, in the DFT code (96 atoms): 554 s on 16 vCPUs (Intel Xeon).", "PBEsol states of a free atom in the DFT code (1 atoms): 14 s on 8 vCPUs (AMD EPYC).", "PBEsol single points for the adatom's vibrations in the DFT code, 2 runs (97 atoms): 605 to 1,456 s each on 16 vCPUs (AMD EPYC, Intel Xeon).", "r²SCAN+rVV10 single point of a clean slab, with the search for lower states, in the DFT code (96 atoms): 950 s on 16 vCPUs (AMD EPYC).", "r²SCAN+rVV10 states of a free atom in the DFT code (1 atoms): 43 s on 8 vCPUs (AMD EPYC).", "r²SCAN+rVV10 points that settle a minimum, and its search for lower states, in the DFT code (97 atoms): 1,213 s on 32 vCPUs (AMD EPYC 9755).", "r²SCAN+rVV10 points that settle a saddle, and its search for lower states, in the DFT code, 2 runs (97 atoms): 1,867 to 1,939 s each on 32 vCPUs (AMD EPYC 9755).", "RPBE relaxation of a bulk metal in the DFT code (1 atoms): 6 s on 8 vCPUs (AMD EPYC).", "RPBE relaxation of a clean slab, 2 runs (96 atoms): 47 to 335 s each on 16 vCPUs (AMD EPYC).", "RPBE single point of a clean slab, with the search for lower states, in the DFT code (96 atoms): 633 s on 16 vCPUs (AMD EPYC).", "RPBE states of a free atom in the DFT code (1 atoms): 16 s on 8 vCPUs (AMD EPYC).", "RPBE points that settle a minimum, and its search for lower states, in the DFT code (97 atoms): 1,343 s on 16 vCPUs (Intel Xeon).", "RPBE points that settle a saddle, and its search for lower states, in the DFT code, 2 runs (97 atoms): 1,010 to 1,014 s each on 16 vCPUs (AMD EPYC, Intel Xeon 6975P-C)."]}